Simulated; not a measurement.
{"formula": "La(CN2)Cl", "space_group": "P2_1/m", "property": "point defect", "of": {"defect": "La vacancy"}, "method": {"name": "HSE06 supercell at one k-point, with the atoms held where r²SCAN left them after a search in PBEsol, and corrected for its size", "program": "VASP 6.6.1, with our DFT code for the band gap and the permittivities, and pydefect 0.10.1 for the correction", "known_error": "This sort of defect wasn't checked systematically, but donors' levels deeper than 0.1 eV were 0.3 eV from measured ones on average, and anion vacancies' 0.5 eV; it binds localised holes less deeply than our study in r²SCAN, by up to 2 eV in the widest gaps."}, "notes": ["Charges from +1 to −3 were calculated, in a supercell of 60 atoms whose images lie 9.7 Å apart. There, at one mean-value k-point, away from Γ, VASP relaxed 38 defect structures with PBEsol, and then, with r²SCAN, the best at each charge that the defect held. A relaxation stops, often at its first step in the second functional, once it is predicted to gain under 4 meV more in the first or 8 meV in the second, and that gain is counted. One that runs out of steps may have up to 50 meV left. The size correction (after Kumagai and Oba) uses a static permittivity of 11.7 to 17.7 by axis.", "At a charge of −1 or above, the vacancy's holes can bond the anions around it in many ways. So further starting structures brought those anions together, or moved one towards the empty site. The most promising new structures, if any, were also relaxed in r²SCAN, and count where it finds them clearly lower. A still lower one isn't ruled out. Much of the conduction-band bottom lies on La, whose 4f levels r²SCAN misplaces, so the defect's levels are less sure than usual.", "Only the nearest neighbours are listed, so longer bonds may be left out.", "The remaining notes are on the crystal's structure and ground state.", "The gap in r²SCAN is typically 20 to 30% too narrow, by our tests."], "caution": "Some of these results are doubtful; see the notes after them.", "values": {"host_band_gap_eV": 4.66, "stable_charges": [1, -1, -3], "further_charges_may_be_stable": true, "transition_levels": [{"charges": "+1/-1", "above_valence_band_eV": 0.68, "below_conduction_band_eV": 3.98}, {"charges": "-1/-3", "above_valence_band_eV": 1.49, "below_conduction_band_eV": 3.17}]}, "structure": {"cell": {"a": 5.338, "b": 4.035, "c": 7.589, "beta": 100.43}, "sites": [["La", "2e", 0.1781, 0.25, 0.236], ["C", "2e", 0.3466, 0.25, 0.8588], ["N", "2e", 0.1225, 0.25, 0.881], ["N", "2e", 0.5676, 0.25, 0.841], ["Cl", "2e", 0.7445, 0.25, 0.4567]], "relaxed_in": "r²SCAN", "starting_structure": "a measured one from the Crystallography Open Database"}, "ground_state": {"method": "r²SCAN", "program": "our DFT code", "energy_above_hull_meV_per_atom": 0, "magnetic_order": "none"}, "notes_on_the_results": {"notes": ["VASP then ran HSE06 on five of the defect's structures and on the perfect cell, with the atoms held. Those are the states that were stable in r²SCAN or might become so, and the hybrid hasn't tested any other charge. The valence-band top is the perfect cell's highest level, moved by r²SCAN's step from its k-point to the true top, and the gap of 4.7 eV is HSE06's by our DFT code.", "As the Fermi level rises through the gap, the defect's charge goes from +1 to −1, then −3. (+1/−1) lies 0.68 eV above the valence-band top and 3.98 eV below the conduction-band bottom. It takes more than one electron at once (negative U), and there the charge 0 lies 0.65 eV higher. (−1/−3) lies 1.49 eV above the valence-band top and 3.17 eV below the conduction-band bottom. It takes more than one electron at once, but there the charge −2 lies 0.09 eV higher, so near that a negative U isn't shown.", "Counting from the valence-band top, the study from r²SCAN's energies, in the same gap, has (+1/−1) at 0.65 eV; (−1/−2) unsettled at 0.95 eV; (−2/−3) at 1.76 eV. That study's energy at a charge of −2 isn't plain r²SCAN's, whose self-interaction tends to spread a carrier. The trapped hole's energy is taken from its orbital, as calculated in the same structure without that carrier.", "At a charge of −3, its 5 nearest N (at first 2.56 to 2.66 Å away) move about 0.25 Å outwards, and its 3 nearest Cl (at first 3.05 to 3.09 Å away) move about 0.1 Å outwards. At a charge of −1, one N atom nearby moves 1.5 Å, and then has 1 C at 1.27 Å and 1 N at 1.49 Å. At a charge of +1, one N atom nearby moves 1.9 Å, and then has 2 N at 1.30 Å.", "At a charge of +1, HSE06 leaves a force of 1.1 eV/Å, net of any in the perfect cell, on an atom, so that state might gain up to some tenths of an eV by relaxing. With self-interaction taken out, the study in r²SCAN traps a hole 1.76 eV from the valence-band top, at a charge of −2. Methods can differ by half an eV or more on such a carrier, even on one structure.", "HSE06 often makes so wide a gap too narrow, by a few tenths of an eV or, in the widest, by over 2 eV, so levels may lie further from one edge or both than is given, and one just inside the true gap may be missed."]}, "run_times": {"this_property": ["Our DFT code, r²SCAN single point (10 atoms, 60 k-points): 7 s on 4 vCPUs (Intel Xeon 6975P-C).", "Our DFT code, HSE06 single point with band energies (10 atoms, 36 k-points, bands at 3 k-points): 48 s on 16 vCPUs (Intel Xeon).", "Our DFT code, r²SCAN single point with band energies (10 atoms, 120 k-points, bands at 4 k-points): 4 s on 4 vCPUs (AMD EPYC).", "Our DFT code, r²SCAN DFPT Γ-point phonons, permittivity and Born charges with their ground state (10 atoms, 60 k-points, further k-points of its own for the field's response): 21 s on 16 vCPUs (AMD EPYC).", "pydefect, finite-size charge corrections, 57 runs: 2 to 11 s each on 4 vCPUs, summing to 2.9 min.", "Its runs, timed or not, include those on the perfect crystal, and the semilocal search for the defect's structures."]}}